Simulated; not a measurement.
{"formula": "BaYbSi4N7", "space_group": "P6_3mc", "property": "Bader charges", "method": {"name": "r²SCAN, with Bader's analysis of the density", "program": "our DFT code", "known_error": "In our tests on over 100 crystals, our DFT code's and VASP's mean charges of an element differed by 0.01 e in the median, and by about 0.3 e at most, in perchlorates, where our DFT code's match a calculation with all the electrons."}, "notes": ["Sites are numbered by element in the order of the structure's list, and are given only where an element's atoms differ by 0.05 e or more.", "A Bader charge is not an oxidation state: in a salt it's usually smaller, and in an alloy it also counts how the atoms share the space.", "Our own script averages the atoms' charges, and gives any maximum of the density on a bond between two like atoms of a non-metal or metalloid to those atoms.", "The values leave out spin–orbit coupling.", "The remaining notes are on the crystal's structure and ground state.", "r²SCAN binds trivalent Yb too weakly, by about 0.6 eV for each Yb atom beyond its usual error, and divalent YbCl₂ by 0.4, in our tests against measurement. It also puts Yb's filled 4f levels too high, which narrows the gap of a compound of divalent Yb or closes it.", "Beside the open 4f shell of trivalent Ce, Eu or Yb, the gap in r²SCAN usually opens at the 4f levels, and was 4 to 8 times too narrow in our tests on five oxides.", "r²SCAN can choose the wrong magnetic order, or give one to a crystal that really has none."], "structure": {"cell": {"a": 6.024, "c": 9.819}, "sites": [["Ba", "2b", "1/3", "2/3", 0], ["Yb", "2b", "1/3", "2/3", 0.3736], ["Si", "2a", 0, 0, 0.4508], ["Si", "6c", 0.1741, 0.8259, 0.6837], ["N", "2a", 0, 0, 0.2596], ["N", "6c", 0.1536, 0.8464, 0.5104], ["N", "6c", 0.4885, 0.5115, 0.7372]], "relaxed_in": "r²SCAN", "starting_structure": "a calculated one from the Materials Project"}, "values": {"mean_charges_e": {"Ba": 1.48, "Yb": 2.07, "Si": 3.13, "N": -2.3}, "charges_of_unlike_sites_e": {"N1": -2.37, "N2": -2.29, "N3": -2.28}, "mean_basin_volumes_Å3": {"Ba": 21.6, "Yb": 12.1, "Si": 3.4, "N": 15.3}}, "ground_state": {"method": "r²SCAN", "program": "our DFT code", "energy_above_hull_meV_per_atom": 0, "magnetic_order": "ferromagnetic", "kind_of_order_is_decided_in_this_method": false}, "run_times": {"this_property": ["Our DFT code, r²SCAN single point with Bader charges (26 atoms, 120 k-points, spin-polarised): 1.9 min on 16 vCPUs (AMD EPYC)."]}}